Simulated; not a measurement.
{"formula": "YAg2SnS4", "space_group": "I-4m2", "property": "orbital make-up of the electronic states", "method": {"name": "r²SCAN, with Löwdin's projections of the states", "program": "our DFT code", "known_error": "In our tests on 61 crystals, our DFT code and VASP agreed within 0.05 eV on a centre and 1 point on a share nine times in ten, but another choice of orbitals often changes a share by 10 to 60% of itself, and typically moves a centre by 0.1 eV, or by 0.3 for an early metal's d and 0.7 for a metal's p."}, "notes": ["Our DFT code projects the states on free atoms' orbitals, made orthogonal by Löwdin's method, and our own script averages over energy, so counts and shares are approximate.", "A shell's centre is the mean energy of the middle 80% of its filled states, over all its element's atoms, and its marks are the means around their 10% and 90% points. Its count includes its share of the bonds, so a formally empty shell has one too.", "Energies are from the Fermi level, and states are counted down to −12 eV, or −17 for Y 4d, Sn 5s, Sn 5p and S 3p. A shell may have gaps between its marks, so its centre is a mean and needn't be a level. Weight in a distant band can pull a mark far out, and the centre too.", "Densities of states are of both spins, and are converged to about 5%, except beside narrow peaks and in dips. Those at the Fermi level are averaged over about 0.1 eV, so beside a steep edge they take in its tail.", "The rest of the states lies in shells that aren't named, such as most elements' outer s, or in no orbital, as between the atoms. Most metals' empty p shells aren't projected on, so their neighbours' counts and shares take in part of that weight.", "The d shell of Y is wide enough to take in part of the neighbours' states, so its weight in the filled states and at the Fermi level can be too high.", "These states are calculated without spin–orbit coupling, which would split Sn 5p."], "structure": {"cell": {"a": 5.429, "c": 11.529}, "sites": [["Ag", "2a", 0, 0, 0], ["Ag", "2c", 0, 0.5, 0.25], ["Y", "2b", 0, 0, 0.5], ["Sn", "2d", 0, 0.5, 0.75], ["S", "4e", 0, 0, 0.2599], ["S", "4f", 0, 0.5, 0.5111]], "relaxed_in": "r²SCAN", "starting_structure": "a calculated one from the Alexandria database"}, "values": {"filled_shells": {"Ag 4d": {"electrons_per_atom": 9.8, "centre_eV": -3.66, "lower_mark_eV": -4.8, "upper_mark_eV": -2.1}, "Y 4d": {"electrons_per_atom": 1.7, "centre_eV": null, "lower_mark_eV": null, "upper_mark_eV": -1.8}, "Sn 5s": {"electrons_per_atom": 1.6, "centre_eV": -6.38, "lower_mark_eV": -11.7, "upper_mark_eV": -0.7}, "Sn 5p": {"electrons_per_atom": 1.8, "centre_eV": null, "lower_mark_eV": null, "upper_mark_eV": -1.9}, "S 3p": {"electrons_per_atom": 4.8, "centre_eV": -3.42, "lower_mark_eV": -5.5, "upper_mark_eV": -1.3}}, "states_at_the_fermi_level_per_eV_per_atom": 0.24, "mean_states_per_eV_per_atom_in_ranges_from_the_fermi_level": {"−1.5 to 0 eV": 0.35, "−0.3 to 0 eV": 0.24, "0 to 0.3 eV": 0.22, "0 to 1.5 eV": 0.083}, "shares_at_the_fermi_level_percent": {"S 3p": 53, "Ag 4d": 16, "Sn 5s": 16, "Sn 5p": 6, "Y 4d": 5, "the rest": 5}, "states_at_the_fermi_level_per_eV_per_atom_of_its_element": {"Ag 4d": 0.16, "Y 4d": 0.095, "Sn 5s": 0.3, "Sn 5p": 0.11, "S 3p": 0.26}}, "ground_state": {"method": "r²SCAN", "program": "our DFT code", "energy_above_hull_meV_per_atom": 50, "magnetic_order": "none"}, "notes_on_the_results": {"notes": ["Part of Y 4d lies far down, among the s bands, which pull its lower mark down to −13.1 eV, and can pull its centre too, which comes out at −4.91 eV, so neither is given as a value.", "Part of Sn 5p lies far down, among the s bands, which pull its lower mark down to −13.3 eV, and can pull its centre too, which comes out at −6.10 eV, so neither is given as a value.", "Within 1.5 eV of the Fermi level the density of states, per eV and atom and averaged over about 0.1 eV, is highest (0.61) at −1.45 eV. Within 1.5 eV of the Fermi level it is lowest (0.004) at the upper end of that range.", "The remaining notes are on the crystal's structure and ground state.", "The crystal's relaxation began in space group Imm2 with 8 atoms in the primitive cell, and ended within 0.03 Å of the higher symmetry of space group I-4m2."]}, "run_times": {"this_property": ["Our DFT code, r²SCAN single point with density of states (8 atoms, 7×7×7 k-mesh, 14×14×14 k-mesh for the density of states): 54 s on 16 vCPUs (Intel Xeon)."]}}